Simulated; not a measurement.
{"formula": "ZnAu2F8", "space_group": "P2_1/c", "property": "point defect", "of": {"defect": "Au vacancy"}, "method": {"name": "r²SCAN supercell at one k-point, searched from several starting structures in PBEsol, corrected for its size, and set against HSE06's band edges", "program": "VASP 6.6.1, with our DFT code for the band edges and the permittivity, and pydefect 0.10.1 for the correction"}, "notes": ["Charges from +3 to −3 were calculated, in a supercell of 88 atoms whose images lie 11.0 Å apart. There, at one mean-value k-point, away from Γ, VASP relaxed 50 defect structures with PBEsol, and then, with r²SCAN, the best at each charge that the defect held. A relaxation stops, often at its first step in the second functional, once it is predicted to gain under 4 meV more in the first or 8 meV in the second, and that gain is counted. One that runs out of steps may have up to 50 meV left. The size correction (after Kumagai and Oba) uses a static permittivity of 4.1 to 6.7 by axis.", "The band edges are HSE06's, by our DFT code, 3.9 eV apart. Aligned by the mean electrostatic potential, HSE06's valence-band top lies 1.06 eV below r²SCAN's, and its conduction-band bottom 0.64 eV above r²SCAN's, whose gap is 2.21 eV with the supercell's settings. These values leave out spin–orbit coupling, which narrows the ground state's gap by 0.09 eV. Unless it is said below, a deep level stays put while those edges move, so its depth changes by that edge's shift.", "Only the nearest neighbours are listed, so longer bonds may be left out.", "The remaining notes are on the crystal's structure and ground state.", "In our tests on compounds of Rh, Ir, Pd, Pt or Au with oxygen or a halogen, the gap in r²SCAN was typically 30 to 50% narrower than HSE06's, which may itself be too wide."], "caution": "Some of these results are doubtful; see the notes after them.", "structure": {"cell": {"a": 5.517, "b": 5.509, "c": 10.777, "beta": 109.73}, "sites": [["Zn", "2a", 0, 0, 0], ["Au", "4e", 0.3673, 0.2057, 0.3367], ["F", "4e", 0.0674, 0.1004, 0.1914], ["F", "4e", 0.1657, 0.2052, 0.4561], ["F", "4e", 0.329, 0.6902, 0.5199], ["F", "4e", 0.4357, 0.7006, 0.2783]], "relaxed_in": "r²SCAN", "starting_structure": "a measured one from the Crystallography Open Database"}, "values": {"stable_charges": null, "transition_levels": null, "formation_energy_with_fermi_level_at_valence_band_top_eV": null, "formation_energy_with_fermi_level_in_mid_gap_eV": null}, "ground_state": {"method": "r²SCAN", "program": "our DFT code", "energy_above_hull_meV_per_atom": 0, "magnetic_order": "none"}, "notes_on_the_results": {"notes": ["The defect's levels aren't settled, since at a charge of +1 and −1 a run didn't finish or didn't settle.", "The study goes on without counting those runs of the defect, so none of the numbers below is settled. As the Fermi level rises through the gap, the defect's charge goes from +1 to 0, then −1, then −2. (+1/0) lies 1.18 eV above the valence-band top and 2.74 eV below the conduction-band bottom. (0/−1) lies 1.23 eV above the valence-band top and 2.69 eV below the conduction-band bottom. (−1/−2) lies 3.34 eV above the valence-band top and 0.57 eV below the conduction-band bottom.", "At a charge of −2, with one unpaired electron and 86% of the atoms' spin on one F and one Au, its 4 nearest F (at first 1.90 to 1.96 Å away) move by 0.1 to 0.6 Å outwards. At a charge of −1, one F atom nearby moves 2.0 Å, and then has 1 F at 1.69 Å and 1 Zn at 1.97 Å, while one other F atom moves 1.2 Å. At a charge of 0, with one unpaired electron and 86% of the atoms' spin on one F and one Au, one F atom nearby moves 2.1 Å, into the empty site, and then has 2 F at 1.72 Å. At a charge of +1, one F atom nearby moves 2.2 Å, into the empty site, and then has 2 F at 1.70 to 1.74 Å.", "Formation energy, not settled: 4.22 eV with the Fermi level in mid-gap (3.78 eV at the valence-band top and 1.69 eV at the conduction-band bottom), under the conditions of growth that favour the defect most, with a chemical potential, counted from the element at 0 K, of −1.54 eV for Au, in equilibrium with F₂ gas at 1000 K and 1 bar and solid ZnF₂ from the Materials Project. Under the conditions that favour it least, it costs 1.54 eV more.", "At a charge of 0 the defect can capture an electron from the conduction-band bottom, which frees 2.69 eV. Its luminescence isn't settled, since its levels aren't, so these numbers are only for information. The atoms then rearrange, by 18.0 amu^½ Å in mass-weighted distance, and give 2.49 eV to phonons, so the emission peaks at 0.20 eV. Of that relaxation, 0.18 eV is the correction for the cell's size, mostly for the ions' polarisation beyond it. The motion and its forces are only those within the cell. An atom moves by 1.5 Å or more, so that distance is too long if a like site lies nearer. By the forces that set off that motion, the phonons' mean energy is 15 meV, and so the Huang–Rhys factor is 168. That makes the band 0.45 eV wide at half its height in the cold, and 0.86 eV at 300 K. The two states' parabolas cross 0.00 eV up, which is the classical barrier to capture without light. Any error in HSE06's gap passes into these energies.", "At a charge of +3, +1 and −1 at least one starting structure didn't settle, or rearranged the whole cell, and is left out. At a charge of −1 or above, the vacancy's holes can bond the anions around it in many ways. So further starting structures brought those anions together, or moved one towards the empty site. The most promising new structures, if any, were also relaxed in r²SCAN, and count where it finds them clearly lower. A still lower one isn't ruled out.", "The remaining notes are on the crystal's structure and ground state.", "Learned potentials relaxed some other structures of this formula and put them higher, and DFT didn't calculate them, so one may still be lower."], "on_the_method": {"known_error": "This sort of defect wasn't checked systematically, but donors' levels deeper than 0.1 eV were 0.4 eV from measured ones on average, and anion vacancies' 0.6 eV; formation energies were 0.5 eV off for Schottky and Frenkel pairs, nearly all in halides, and a like calculation of neutral oxygen vacancies was 0.8 eV off."}}, "run_times": {"this_property": ["Our DFT code, r²SCAN single point (22 atoms, 36 k-points): 16 s on 4 vCPUs (AMD EPYC).", "Our DFT code, HSE06 single point with band energies (22 atoms, 32 k-points, bands at 1 k-point): 2.0 min on 16 vCPUs (AMD EPYC).", "Our DFT code, r²SCAN single point with band energies (22 atoms, 72 k-points, bands at 4 k-points): 27 s on 4 vCPUs (AMD EPYC).", "Our DFT code, r²SCAN DFPT Γ-point phonons, permittivity and Born charges with their ground state (22 atoms, 48 k-points, further k-points of its own for the field's response): 1.8 min on 16 vCPUs (AMD EPYC).", "pydefect, finite-size charge corrections, 51 runs: 2 to 3 s each on 4 vCPUs, summing to 1.9 min.", "Its runs, timed or not, include those on the perfect crystal, and any on an element, but not those behind its hull of competing phases."]}}